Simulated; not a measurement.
{"formula": "Tl3In2GaI6", "space_group": "C2/m", "property": "Bader charges", "method": {"name": "r²SCAN+rVV10, with Bader's analysis of the density", "program": "our DFT code", "known_error": "In our tests on over 100 crystals, our DFT code's and VASP's mean charges of an element differed by 0.01 e in the median, and by about 0.3 e at most, in perchlorates, where our DFT code's match a calculation with all the electrons."}, "notes": ["A Bader charge is not an oxidation state: in a salt it's usually smaller, and in an alloy it also counts how the atoms share the space.", "Our own script averages the atoms' charges, and gives any maximum of the density on a bond between two like atoms of a non-metal or metalloid to those atoms.", "The values leave out spin–orbit coupling.", "The remaining notes are on the crystal's structure and ground state.", "Without spin–orbit coupling, the gap in r²SCAN+rVV10 of a halide of Tl or Pb is typically about 10% too narrow.", "With spin–orbit coupling a gap in r²SCAN+rVV10 is usually too narrow, so it needn't be nearer the real one than the gap without."], "structure": {"cell": {"a": 21.128, "b": 4.839, "c": 9.721, "beta": 103.22}, "sites": [["Tl", "2a", 0, 0, 0], ["Tl", "4i", 0.3305, 0, 0.6622], ["In", "4i", 0.3359, 0, 0.1667], ["Ga", "2c", 0, 0, 0.5], ["I", "4i", 0.1593, 0, 0.5844], ["I", "4i", 0.1676, 0, 0.0847], ["I", "4i", 0.4981, 0, 0.736]], "relaxed_in": "r²SCAN+rVV10", "starting_structure": "a calculated one from the Alexandria database"}, "values": {"mean_charges_e": {"Tl": 0.58, "In": 0.63, "Ga": 0.57, "I": -0.59}, "mean_basin_volumes_Å3": {"Tl": 33.6, "In": 31.7, "Ga": 25.7, "I": 49.0}}, "ground_state": {"method": "r²SCAN+rVV10", "program": "our DFT code", "energy_above_hull_meV_per_atom": 64, "magnetic_order": "none"}, "run_times": {"this_property": ["Our DFT code, r²SCAN+rVV10 single point with Bader charges (12 atoms, 96 k-points): 17 s on 16 vCPUs (Intel Xeon)."]}}